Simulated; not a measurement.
{"formula": "CdTe", "space_group": "F-43m", "property": "the electronic and static permittivities, Born charges and optical vibrations at Γ", "method": {"name": "the dielectric response, starting from the crystal as relaxed in r²SCAN+D4", "program": "our DFT code", "run_in": "r²SCAN+D4", "as_run": ["Our DFT code calculated the response to a field by perturbation theory in r²SCAN, and the vibrations at Γ from displacements in r²SCAN+D4, for the relaxed crystal."], "by_quantity": ["birefringence: r²SCAN, of the electrons alone, at long wavelengths; in size", "electronic permittivity: r²SCAN", "refractive index: r²SCAN, of the electrons alone, at long wavelengths"], "in_general": "Perturbation theory gives the electronic permittivity and, except in most magnets, the Born charges. Where it can't take the ground state's functional, another stands in. Harmonic vibrations give the ions' part. Against measurements, r²SCAN's electronic permittivity was typically 5% off (HSE06's 2%), at worst 31% high or 66% low, and the top frequency 3%. Across 120 crystals, r²SCAN's static permittivity was typically 4% off below 20, and 21% above. Our DFT code gives the electrons' response and force constants. A repeat uses VASP. Our own scripts take slopes where runs give only forces or Berry phases, impose symmetry and sum rules, find the modes, and apply Gonze and Lee's formulas.", "caveats": ["In our tests r²SCAN's ε∞ was 7% above measurement in GaAs, but 29% in Cu₂O, whose band edge has d states."]}, "notes": ["Our DFT code calculated the response to a field by perturbation theory in r²SCAN, and the vibrations at Γ from displacements in r²SCAN+D4, for the relaxed crystal."], "caution": "Some of these results are doubtful; see the notes after them.", "values": {"electronic_permittivity": "7.5 (in r²SCAN)", "static_permittivity": 10.5, "refractive_index": "2.738 (in r²SCAN)", "birefringence": "0 (in r²SCAN)", "lowest_optical_vibration_at_Γ_in_cm⁻¹": 139, "highest_vibration_at_Γ_without_the_longitudinal_shift_in_cm⁻¹": 139, "highest_vibration_at_Γ_with_the_longitudinal_shift_in_cm⁻¹": 165}, "structure": {"cell": {"a": 6.532}, "sites": [["Cd", "4a", 0, 0, 0], ["Te", "4c", 0.25, 0.25, 0.25]], "relaxed_in": "r²SCAN+D4", "starting_structure": "a measured one from the Crystallography Open Database"}, "notes_on_the_results": {"notes": ["Electronic permittivity ε∞, with the ions held: 7.50. Well below the gap and above the vibrations, the mean gives a refractive index of 2.738. In r²SCAN, whose gaps are usually too narrow, the least direct gap is only 1.20 eV, so the index and the figures that follow from it may be too large. In our tests r²SCAN's ε∞ was 7% above measurement in GaAs, but 29% in Cu₂O, whose band edge has d states.", "Born charges in e, as means over directions: Cd +2.23, Te −2.23.", "Static permittivity, with the ions free and the cell held: 10.5. The ions' part comes from the vibration at 139 cm⁻¹, whose kinetic energy is 53% Cd and 47% Te.", "Optical vibrations at Γ, without the longitudinal shift, in cm⁻¹: 139* (×3). Those marked * are infrared-active. With the field that a long polar wave brings, the highest frequency in any direction is 165 cm⁻¹."], "on_the_method": {"caveats": ["In r²SCAN, whose gaps are usually too narrow, the least direct gap is only 1.20 eV, so the index and the figures that follow from it may be too large."]}}, "run_times": {"this_calculation": ["Our DFT code, r²SCAN+D4 finite-difference Γ-point phonons with their ground state (2 atoms, 7×7×7 k-mesh): 7 s on 4 vCPUs (Intel Xeon).", "Our DFT code, r²SCAN DFPT permittivity and Born charges with their ground state (2 atoms, 7×7×7 k-mesh, 10×10×10 non-uniform k-mesh for the field's response in a reduced basis): 50 s on 4 vCPUs (Intel Xeon).", "Together these used 3.8 vCPU-minutes."]}}